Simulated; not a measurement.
{"formula": "CaMg2Zn6", "space_group": "P6/mmm", "property": "orbital make-up of the electronic states", "method": {"name": "r²SCAN, with Löwdin's projections of the states", "program": "our DFT code", "known_error": "In our tests on 61 crystals, our DFT code and VASP agreed within 0.05 eV on a centre and 1 point on a share nine times in ten, but another choice of orbitals often changes a share by 10 to 60% of itself, and typically moves a centre by 0.1 eV, or by 0.3 for an early metal's d and 0.7 for a metal's p."}, "notes": ["Our DFT code projects the states on free atoms' orbitals, made orthogonal by Löwdin's method, and our own script averages over energy, so counts and shares are approximate.", "A shell's centre is the mean energy of the middle 80% of its filled states, over all its element's atoms, and its marks are the means around their 10% and 90% points. Its count includes its share of the bonds, so a formally empty shell has one too.", "In our tests against measurement (in arXiv:1505.05245 and arXiv:2007.11150), r²SCAN put the d states of Zn and Cd 1.6 to 3.2 eV too high.", "Energies are from the Fermi level, and states are counted down to −17 eV. A shell may have gaps between its marks, so its centre is a mean and needn't be a level. Weight in a distant band can pull a mark far out, and the centre too.", "Densities of states are of both spins, and are converged to about 5%, except beside narrow peaks and in dips. Those at the Fermi level are averaged over about 0.1 eV, so beside a steep edge they take in its tail.", "The empty d shell of Ca is projected on for the shares, and not for the counts.", "The d shell of Ca is wide enough to take in part of the neighbours' states, so its weight at the Fermi level can be too high."], "caution": "Some of these results are doubtful; see the notes after them.", "structure": {"cell": {"a": 7.633, "c": 3.232}, "sites": [["Ca", "1a", 0, 0, 0], ["Mg", "2c", "1/3", "2/3", 0], ["Zn", "6k", 0.3384, 0, 0.5]], "relaxed_in": "r²SCAN", "starting_structure": "a calculated one from the Alexandria database"}, "values": {"filled_shells": {"Zn 3d": {"electrons_per_atom": 10.0, "centre_eV": -7.55, "lower_mark_eV": -8.0, "upper_mark_eV": -7.1}}, "states_at_the_fermi_level_per_eV_per_atom": 0.33, "mean_states_per_eV_per_atom_in_ranges_from_the_fermi_level": {"−1.5 to 0 eV": 0.35, "−0.3 to 0 eV": 0.28, "0 to 0.3 eV": 0.35, "0 to 1.5 eV": 0.34}, "shares_at_the_fermi_level_percent": {"Ca 3d": 18, "Zn 3d": 1, "the rest": 81}, "states_at_the_fermi_level_per_eV_per_atom_of_its_element": {"Ca 3d": 0.52, "Zn 3d": 0.005}}, "ground_state": {"method": "r²SCAN", "program": "our DFT code", "energy_above_hull_meV_per_atom": 102, "magnetic_order": "none"}, "notes_on_the_results": {"notes": ["Within 1.5 eV of the Fermi level the density of states, per eV and atom and averaged over about 0.1 eV, is highest (0.42) at −0.60 eV. Within 1.5 eV of the Fermi level it is lowest (0.27) at −0.20 eV.", "The rest of the states lies in shells that aren't named, such as most elements' outer s, or in no orbital, as between the atoms. At the Fermi level it is so large that the named shells are a poor description. Most metals' empty p shells aren't projected on, so their neighbours' counts and shares take in part of that weight."]}, "run_times": {"this_property": ["Our DFT code, r²SCAN single point with density of states, 2 runs (9 atoms, 396 k-points, 2,000-point k-mesh for the density of states): 11 to 15 s each on 16 vCPUs (Intel Xeon).", "Of these, the runs added for the analysis of the shells (methods run: r²SCAN) used 4.0 vCPU-minutes.", "Of these, the runs added for the analysis of the Fermi level (methods run: r²SCAN) used 2.9 vCPU-minutes.", "A calculation may also rest on runs that weren't added for it."]}}